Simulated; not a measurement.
{"formula": "CrMn6B2", "space_group": "Immm", "property": "magnetic ground state among collinear orders", "method": {"name": "r²SCAN", "program": "dft", "known_error": "On metals of V to Ni other than oxides and halides in our tests, it told rightly whether a magnet has a net moment or is an antiferromagnet in 82 of 96, made strong magnets' net moments 14% too large on average, and gave moments to 13 of 22 that have no magnetic order. Its competing phases and elements may have used any of our builds. Put on one zero, their energies agreed within 0.13 meV per atom in nine of ten, but about one magnetic run in fifty ended in another state."}, "notes": ["The moments are spins alone, and a site's is that within a sphere whose radius is about 0.4 of its atom's shortest bond.", "A label such as Cr1 counts that element's sites, in the structure's order.", "Moments that are too large can reverse the polarisation's sign, as they do in iron.", "r²SCAN puts the magnetic metals Cr, Fe and Co too low in energy beside many of their compounds, so one that has been made can seem unstable, most of all where that element is among its competing phases.", "In our tests r²SCAN made most magnetic metals' net moments too large, a few by over half. A weak moment can be several times too large, and even a large one may not be real.", "r²SCAN's large moments on Mn made several metals' volumes over 5% too large in our tests."], "caution": "Some of these results are doubtful; see the notes after them.", "structure": {"cell": {"a": 7.154, "b": 7.229, "c": 8.034}, "sites": [["Cr", "2a", 0, 0, 0], ["Cr", "2c", 0.5, 0.5, 0], ["Mn", "8l", 0, 0.2008, 0.2451], ["Mn", "8m", 0.3093, 0, 0.3249], ["Mn", "8n", 0.2878, 0.1886, 0], ["B", "4g", 0, 0.3306, 0], ["B", "4j", 0.5, 0, 0.1125]], "relaxed_in": "r²SCAN", "starting_structure": "a calculated one from the Alexandria database"}, "values": {"magnetic_order": "ferrimagnetic", "kind_of_order_is_decided_in_this_method": true, "net_moment_μB_per_formula_unit": 15.82, "magnetisation_T": 1.77, "site_moments_μB": {"Cr1": -2.4, "Cr2": -2.84, "Mn1": 3.08, "Mn2": 3.05, "Mn3": 2.98, "B1": -0.28, "B2": -0.2}, "spin_polarisation_at_fermi_level_percent": -26, "list_of_orders": [{"order": "the ground state's order (spins opposed in all of the Cr1–Mn1 pairs at 2.45 Å, all of the Cr1–Mn3 pairs at 2.47 Å, all of the Cr2–Mn1 pairs at 2.51 Å, none of the Mn1–Mn2 pairs at 2.62 Å and none of the Mn2–Mn2 pairs at 2.73 Å)", "energy_meV_per_magnetic_atom": 0}, {"order": "spins opposed in all of the Cr1–Mn1 pairs at 2.45 Å, all of the Cr1–Mn3 pairs at 2.47 Å, all of the Cr2–Mn1 pairs at 2.51 Å, half of the Mn1–Mn2 pairs at 2.62 Å and all of the Mn2–Mn2 pairs at 2.73 Å", "energy_meV_per_magnetic_atom": 19.4}, {"order": "spins opposed in all of the Cr1–Mn1 pairs at 2.45 Å, all of the Cr1–Mn3 pairs at 2.47 Å, all of the Cr2–Mn1 pairs at 2.51 Å, half of the Mn1–Mn2 pairs at 2.62 Å and none of the Mn2–Mn2 pairs at 2.73 Å", "energy_meV_per_magnetic_atom": 21}]}, "ground_state": {"method": "r²SCAN", "program": "dft", "energy_above_hull_meV_per_atom": 105}, "notes_on_the_results": {"notes": ["By their coarse meshes of k-points, the list's energies can be several meV off.", "The polarisation is averaged over about 0.1 eV, and is negative since it favours the minority spin.", "Spins are opposed in all of the Cr1–Mn1 pairs at 2.45 Å and in all of the Cr1–Mn3 pairs at 2.47 Å.", "This is the lowest state found from 69 collinear starts. The list's distances and energies, per Cr or Mn atom, are from rougher runs with fewer k-points, on the structure relaxed from parallel spins. Some spins of a parallel start turned over by themselves, so there is no relaxed parallel state to compare with. The list leaves out further states, from +39 up."]}}